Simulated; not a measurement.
{"formula": "CaAuAl6", "space_group": "P4/mmm", "property": "Mössbauer parameters", "of": {"nucleus": "197Au"}, "method": {"name": "r²SCAN", "program": "dft", "known_error": "Those of linear gold(I) were 11 to 38% too small, and those of square-planar gold(III) up to 1.9 mm/s off, most of all where the measured one is near zero."}, "notes": ["Spin–orbit coupling is left out, which can move the gradients at and beside Au. In our tests it moved some heavy elements' by next to nothing, and Bi's in Bi₂Se₃ by over half.", "The line was fitted to shifts from −1.47 to +2.45 mm/s, so one outside that range may be further off."], "values": {"sites": {"Au": {"isomer_shift_mm_per_s": null, "quadrupole_splitting_mm_per_s": -0.03, "Vzz_1e21_V_per_m2": -0.26, "asymmetry": 0, "Vzz_axis": "along c"}}}, "structure": {"cell": {"a": 4.25, "c": 8.749}, "sites": [["Ca", "1a", 0, 0, 0], ["Au", "1b", 0, 0, 0.5], ["Al", "2h", 0.5, 0.5, 0.1465], ["Al", "4i", 0, 0.5, 0.3272]], "relaxed_in": "r²SCAN", "starting_structure": "a calculated one from the Alexandria database"}, "ground_state": {"method": "r²SCAN", "program": "dft", "energy_above_hull_meV_per_atom": 18, "magnetic_order": "none"}, "notes_on_the_results": {"notes": ["The parameters are for atoms at rest. Velocities are for the γ ray of 77.3 keV. The splitting has the sign of eQVzz, for the ground level's tabulated quadrupole moment Q of +547 mb (Stone, IAEA, INDC(NDS)-0833, 2021).", "At Au the isomer shift comes out as +5.25 mm/s.", "By Löwdin's projections in the DFT code, Au's d orbitals hold 9.49 electrons, and dxy + dx²−y² − (dxz + dyz)/2 − dz² is −0.01, with z along the axis of Vzz. These counts move charge from anions to cations, so they compare only between sites with like neighbours, and to about 0.03 electron. A positive imbalance makes Vzz more positive, but uneven p orbitals, which aren't counted, often outweigh it.", "The isomer shift is against a source in Pt, from the density at the nucleus by a straight line that is fitted to the measured shifts of 12 sites. It misses those by nearly a fifth of their range, so the shift isn't given as a value."]}, "run_times": {"this_property": ["r²SCAN single point with electric field gradients (8 atoms, 2,560 k-points): 88 s on 4 vCPUs (Intel Xeon).", "r²SCAN single point with electric field gradients on a coarser k-mesh as a check (8 atoms, 1,210 k-points): 29 s on 4 vCPUs (Intel Xeon).", "r²SCAN single point (8 atoms, 512 k-points): 9 s on 4 vCPUs (AMD EPYC).", "Together these used 8.4 vCPU-minutes."]}}